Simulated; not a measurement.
{"formula": "ZrSe2", "space_group": "P-3m1", "property": "the optical frequencies, with the atoms that move in each", "method": {"name": "lattice dynamics at Γ, starting from the crystal as relaxed in vdW-DF2", "program": "VASP 6.6.1", "run_in": "vdW-DF2", "as_run": ["VASP calculated the vibrations at Γ from displacements in vdW-DF2, for the relaxed crystal."], "in_general": "The harmonic frequencies at the zone centre of the primitive cell are calculated in the ground state's own method and magnetic order, for a metal or an insulator. They leave out the longitudinal shift, anharmonicity and the rest of the zone, so they can't show that a crystal is stable. Against 15 or more crystals' measurements, r²SCAN's and HSE06's highest frequency was typically 2 or 3% off, more if soft. Our DFT code gives the force constants, or VASP the forces on displaced atoms, from which our own scripts take them. The scripts impose the crystal's symmetry and the acoustic sum rule, and find the modes."}, "notes": ["VASP calculated the vibrations at Γ from displacements in vdW-DF2, for the relaxed crystal."], "values": {"lowest_optical_vibration_at_Γ_in_cm⁻¹": 77, "highest_vibration_at_Γ_without_the_longitudinal_shift_in_cm⁻¹": 221}, "structure": {"cell": {"a": 3.917, "c": 6.436}, "sites": [["Zr", "1a", 0, 0, 0], ["Se", "2d", "1/3", "2/3", 0.2471]], "relaxed_in": "vdW-DF2", "starting_structure": "a calculated one from the Materials Project"}, "notes_on_the_results": {"notes": ["Optical vibrations at Γ in cm⁻¹, each with the element that has the largest share of its kinetic energy: 77 (×2, 63% Zr), 134 (×2, 100% Se), 179 (100% Se), 221 (63% Zr). In a polar crystal these are the transverse frequencies.", "Each element's frequency in cm⁻¹, if one of its atoms moved in every primitive cell, all in step, with the other atoms held, as a root mean square over sites and directions: Zr 113 and Se 122. That leaves out the forces between an atom and its own copies, the nearest 3.9 Å away, so an atom that moved alone could be far faster. The root mean square of all the frequencies at Γ, with the three acoustic ones as zero, is 120 cm⁻¹."]}, "run_times": {"this_calculation": ["VASP, vdW-DF2 forces in one displaced cell for Γ phonons, 4 runs (3 atoms, 288 k-points): 50 to 62 s each on 16 vCPUs (AMD EPYC), summing to 3.6 min."]}}